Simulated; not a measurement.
{"formula": "Rb2CuCl7", "space_group": "I4/mmm", "property": "effective masses", "method": {"name": "r²SCAN+rVV10 without spin–orbit coupling or phonons, as the bare bands' conductivity masses, averaged over each edge's carriers at 300 K", "program": "The DFT code and BoltzTraP2 26.3.1", "known_error": "We have no test on the edges of a gap that may lie between d levels, whose masses depend strongly on the functional."}, "notes": ["A carrier's mass is the harmonic mean over directions.", "The distance to the next band is the least at one k-point, among the states within 0.1 eV of the edge.", "Values are capped at 50 mₑ. A heavier mass is only rough, and the interpolation's noise can make it far too light.", "Coordinates of k are in the reciprocal axes of the conventional cell.", "The remaining notes are on the crystal's structure and ground state.", "DFT overbinds the Cl₃⁻ ion. In our test of the free ion, Cl⁻ and Cl₂ bind by 1.07 eV in CCSD(T), but by 1.50 in r²SCAN and 1.29 in HSE06. So a crystal that holds it can seem more stable than it is, by about that difference for each ion. In our tests on three salts of Br₃⁻ and I₃⁻, which are measured from the solid halogens, r²SCAN and HSE06 differed by under 0.1 eV, against 0.6 to 0.7 for those of F₃⁻.", "r²SCAN+rVV10 puts Cu's and Ag's filled d levels too high, so such a compound's gap is typically 1 to 2 eV too narrow, and can close."], "caution": "Some of these results are doubtful; see the notes after them.", "values": {"electron_mass_mₑ": 0.54, "electron_masses_by_direction_mₑ": {"in the ab plane": 0.36, "along c": "over 50"}, "electron_density_of_states_mass_mₑ": 2.0, "effective_density_of_conduction_states_at_300_K_per_cm3": 7.1e+19, "conduction_bottom_at": "zone-boundary point k = (0.5, 0.5, 0.5)", "distance_to_the_next_conduction_band_eV": 1.68, "hole_mass_mₑ": 1.7, "hole_masses_by_direction_mₑ": {"in the ab plane": 1.3, "along c": 4.7}, "hole_density_of_states_mass_mₑ": 10, "effective_density_of_valence_states_at_300_K_per_cm3": 8.3e+20, "valence_top_at": "near k = (0.31, 0.31, 0.57)", "distance_to_the_next_valence_band_eV": 0.0}, "structure": {"cell": {"a": 7.305, "c": 10.156}, "sites": [["Rb", "4d", 0, 0.5, 0.25], ["Cu", "2a", 0, 0, 0], ["Cl", "2b", 0, 0, 0.5], ["Cl", "4e", 0, 0, 0.2756], ["Cl", "8h", 0.2109, 0.2109, 0]], "relaxed_in": "r²SCAN+rVV10", "starting_structure": "a calculated one from the Alexandria database"}, "ground_state": {"method": "r²SCAN+rVV10", "program": "dft", "energy_above_hull_meV_per_atom": 21, "magnetic_order": "none"}, "notes_on_the_results": {"notes": ["Electrons, whose edge lies at the zone-boundary point k = (0.5, 0.5, 0.5): 0.36 mₑ in the ab plane and 5000 along c, with a harmonic mean of 0.54. Their density-of-states mass, with all bands and valleys, is 1.99 mₑ. At the edge's own wavevector, the next band lies 2.09 eV higher. Among the states within 0.1 eV of the edge, that vertical distance falls to about 1.68 eV.", "The valence band comes within 0.02 eV of its top at the zone-boundary point k = (0.5, 0.5, 0.5) too.", "The gap of these bands, 0.94 eV, is well under HSE06's with spin–orbit coupling, 1.70, but HSE06 can overstate the gaps of such compounds, so either may be the nearer.", "The remaining notes are on the crystal's structure and ground state.", "Another structure of this formula, one built by analogy with a form of Rb₂AgCl₇, in space group C2/m, lies 5 meV per atom below the crystal."]}, "run_times": {"this_property": ["r²SCAN+rVV10 single point with band energies, 2 runs (10 atoms, 75 k-points): 13 s (bands at 1 k-point) and 18 s (bands at 27 k-points) on 4 vCPUs (Intel Xeon).", "r²SCAN+rVV10 single point with band energies, 5 runs (10 atoms, 75 k-points): from 10 s (bands at 247 k-points) to 18 s (bands at 320 k-points) on 16 vCPUs, summing to 75 s.", "BoltzTraP2, band interpolation and Boltzmann transport (10 atoms, 7 bands, 646 irreducible k-points): 14 s on 4 vCPUs (Intel Xeon).", "Together these used 23 vCPU-minutes."]}}